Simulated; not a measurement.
{"formula": "YFeCuGe2", "space_group": "I-4m2", "property": "orbital make-up of the electronic states", "method": {"name": "r²SCAN, with Löwdin's projections of the states", "program": "our DFT code", "known_error": "In our tests on 61 crystals, our DFT code and VASP agreed within 0.05 eV on a centre and 1 point on a share nine times in ten, but another choice of orbitals often changes a share by 10 to 60% of itself, and typically moves a centre by 0.1 eV, or by 0.3 for an early metal's d and 0.7 for a metal's p."}, "notes": ["Our DFT code projects the states on free atoms' orbitals, made orthogonal by Löwdin's method, and our own script averages over energy, so counts and shares are approximate.", "A shell's centre is the mean energy of the middle 80% of its filled states, over all its element's atoms, and its marks are the means around their 10% and 90% points. Its count includes its share of the bonds, so a formally empty shell has one too.", "Energies are from the Fermi level, and states are counted down to −12 eV, or −17 for Y 4d, Ge 4s and Ge 4p. A shell may have gaps between its marks, so its centre is a mean and needn't be a level. Weight in a distant band can pull a mark far out, and the centre too.", "Densities of states are of both spins, and are converged to about 5%, except beside narrow peaks and in dips. Those at the Fermi level are averaged over about 0.1 eV, so beside a steep edge they take in its tail.", "The rest of the states lies in shells that aren't named, such as most elements' outer s, or in no orbital, as between the atoms. Most metals' empty p shells aren't projected on, so their neighbours' counts and shares take in part of that weight.", "The d shell of Y is wide enough to take in part of the neighbours' states, so its weight in the filled states and at the Fermi level can be too high.", "The remaining notes are on the crystal's structure and ground state.", "r²SCAN puts the magnetic metals Cr, Fe and Co too low in energy beside many of their compounds, so one that has been made can seem unstable, most of all where that element is among its competing phases.", "r²SCAN can give a metal moments that are too large, or that the real one lacks, and can choose the wrong order."], "caution": "The crystal's structure or ground state is in some doubt; see the notes after the results.", "structure": {"cell": {"a": 4.063, "c": 10.172}, "sites": [["Y", "2a", 0, 0, 0], ["Fe", "2c", 0, 0.5, 0.25], ["Cu", "2d", 0, 0.5, 0.75], ["Ge", "4e", 0, 0, 0.3763]], "relaxed_in": "r²SCAN", "starting_structure": "a calculated one from the Open Quantum Materials Database"}, "values": {"filled_shells": {"Y 4d": {"electrons_per_atom": 2.2, "centre_eV": -2.7, "lower_mark_eV": -8.3, "upper_mark_eV": -0.4}, "Fe 3d": {"electrons_per_atom": 6.8, "centre_eV": -2.43, "lower_mark_eV": -4.2, "upper_mark_eV": -0.6}, "Cu 3d": {"electrons_per_atom": 9.7, "centre_eV": -3.68, "lower_mark_eV": -4.6, "upper_mark_eV": -2.4}, "Ge 4s": {"electrons_per_atom": 1.4, "centre_eV": -9.42, "lower_mark_eV": -11.1, "upper_mark_eV": -4.5}, "Ge 4p": {"electrons_per_atom": 3.2, "centre_eV": -3.53, "lower_mark_eV": -6.4, "upper_mark_eV": -1.1}}, "states_at_the_fermi_level_per_eV_per_atom": 0.45, "mean_states_per_eV_per_atom_in_ranges_from_the_fermi_level": {"−1.5 to 0 eV": 0.58, "−0.3 to 0 eV": 0.46, "0 to 0.3 eV": 0.39, "0 to 1.5 eV": 0.4}, "shares_at_the_fermi_level_percent": {"Fe 3d": 44, "Y 4d": 27, "Ge 4p": 15, "Cu 3d": 4, "Ge 4s": 2, "the rest": 8}, "states_at_the_fermi_level_per_eV_per_atom_of_its_element": {"Y 4d": 0.61, "Fe 3d": 0.99, "Cu 3d": 0.082, "Ge 4s": 0.028, "Ge 4p": 0.16}}, "ground_state": {"method": "r²SCAN", "program": "our DFT code", "energy_above_hull_meV_per_atom": 32, "magnetic_order": "antiferromagnetic"}, "notes_on_the_results": {"notes": ["Within 1.5 eV of the Fermi level the density of states, per eV and atom and averaged over about 0.1 eV, is highest (0.79) at −0.90 eV. Within 1.5 eV of the Fermi level it is lowest (0.33) at +0.25 eV.", "The remaining notes are on the crystal's structure and ground state.", "In its magnetic order, a distortion strains the crystal by up to 0.3%, which is averaged out in the structure that is given."]}, "run_times": {"this_property": ["Our DFT code, r²SCAN single point with density of states (10 atoms, 294 k-points, 2,028-point k-mesh for the density of states, spin-polarised): 2.0 min on 16 vCPUs (AMD EPYC)."]}}